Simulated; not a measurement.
{"formula": "TiS", "space_group": "P6_3/mmc", "property": "phonon spectrum", "method": {"name": "harmonic phonons by finite displacements in r²SCAN", "program": "The DFT code for the forces and phonopy 4.13 for the interpolation, with our own scripts for the force constants and sums", "known_error": "In our tests on crystals that r²SCAN makes metals without moments, the entropy at 298 K was typically 2% from the measured one and at worst 13% too low (13 crystals), the highest optical frequency at Γ, without any longitudinal shift, typically 4% and at worst 14% (14), and the zone's boundary wasn't tested."}, "notes": ["The force constants are from frozen waves at 8 distinct wavevectors, on a superlattice that is at least 11 Å across.", "The electrons are smeared by 0.15 eV, which weakens any anomaly that comes from the Fermi surface.", "The sums over the modes are given whether or not the crystal survives to each temperature, and leave out anharmonicity, thermal expansion and the electrons' part.", "The k-points can move a metal's low modes far: in our tests a denser mesh raised one by half in one metal, and made a large imaginary one real in another.", "An instability that the Fermi surface causes between the calculated wavevectors could be missed, as could a weak one to a uniform strain.", "The Debye temperature is that of a Debye spectrum with the same mean frequency, and can lie far from the usual one, which rests on the sound waves.", "The dispersion's lines are in the reciprocal axes of the conventional cell, and run from Γ up to the wave that doubles the primitive cell. A point with * is interpolated, which is least sure for the lowest branches, and can make a real mode imaginary.", "The remaining notes are on the crystal's structure and ground state.", "A real form can lie above another if it is made at high pressure or temperature. DFT can also misrank two forms, as r²SCAN puts rutile above anatase, and hcp Co above bcc."], "values": {"has_imaginary_modes": false, "highest_frequency_cm-1": 381, "optical_frequencies_at_gamma_cm-1": [244, 244, 283, 283, 289, 306, 306, 308, 347], "frequencies_at_zone_boundary_cm-1": {"M": [66, 168, 191, 244, 246, 250, 300, 308, 315, 318, 370, 381], "L": [141, 141, 204, 204, 237, 237, 309, 309, 320, 320, 380, 380], "A": [150, 150, 150, 150, 202, 202, 311, 311, 311, 311, 335, 335]}, "dispersion_cm-1": {"(ζ, 0, 0)": {"ζ = 0": [0, 0, 0, 244, 244, 283, 283, 289, 306, 306, 308, 347], "ζ = 1/8*": [63, 87, 99, 217, 236, 270, 285, 311, 312, 314, 319, 351], "ζ = 1/4*": [116, 151, 168, 172, 227, 261, 291, 316, 320, 342, 346, 348], "ζ = 3/8*": [98, 154, 191, 222, 236, 253, 297, 314, 319, 328, 362, 372], "ζ = 1/2": [66, 168, 191, 244, 246, 250, 300, 308, 315, 318, 370, 381]}, "(ζ, ζ, 0)": {"ζ = 0": [0, 0, 0, 244, 244, 283, 283, 289, 306, 306, 308, 347], "ζ = 1/6": [126, 156, 182, 183, 215, 254, 299, 317, 325, 340, 345, 355], "ζ = 1/4*": [133, 163, 195, 197, 235, 241, 312, 316, 318, 333, 356, 370], "ζ = 1/3": [159, 159, 183, 183, 225, 261, 305, 305, 337, 337, 350, 368], "ζ = 1/2": [66, 168, 191, 244, 246, 250, 300, 308, 315, 318, 370, 381]}, "(0, 0, ζ)": {"ζ = 0": [0, 0, 0, 244, 244, 283, 283, 289, 306, 306, 308, 347], "ζ = 1/8*": [40, 40, 56, 233, 233, 283, 290, 290, 307, 307, 310, 347], "ζ = 1/4*": [79, 79, 109, 210, 210, 265, 300, 300, 309, 309, 317, 346], "ζ = 3/8*": [116, 116, 159, 182, 182, 238, 307, 307, 311, 311, 326, 342], "ζ = 1/2": [150, 150, 150, 150, 202, 202, 311, 311, 311, 311, 335, 335]}}, "density_of_states": {"bin_width_cm-1": 20, "percent_of_modes": [0, 0, 0, 1, 1, 2, 6, 5, 7, 7, 4, 7, 8, 2, 2, 19, 14, 7, 8, 0]}, "mean_frequency_cm-1": 259, "mean_frequency_by_element_cm-1": {"Ti": 217, "S": 302}, "debye_temperature_of_the_mean_frequency_K": 498, "widest_gap_cm-1": 0, "zero_point_energy_meV_per_atom": 48.3, "vibrational_free_energy_meV_per_atom": {"50 K": 48, "100 K": 47, "200 K": 37, "298 K": 18, "600 K": -80, "1000 K": -269}, "vibrational_entropy_J_per_K_mol_atoms": {"50 K": 0.7, "100 K": 4.5, "200 K": 14.4, "298 K": 22.5, "600 K": 38.7, "1000 K": 51.2}, "isochoric_heat_capacity_J_per_K_mol_atoms": {"50 K": 2.3, "100 K": 9.6, "200 K": 18.6, "298 K": 21.7, "600 K": 24.1, "1000 K": 24.6}, "isochoric_specific_heat_at_298_K_J_per_g_K": 0.544, "mean_on_site_force_constant_N_per_m": {"Ti": 147, "S": 181}, "rms_displacement_along_one_axis_at_298_K_Å": {"Ti": 0.071, "S": 0.064}, "rms_displacement_along_one_axis_at_0_K_Å": {"Ti": 0.043, "S": 0.044}, "rms_displacement_by_axis_at_298_K_Å": {"Ti": {"c": 0.057, "perpendicular to c": 0.077}, "S": {"c": 0.066, "perpendicular to c": 0.063}}}, "measured": ["Measured: heat capacity 48.1 J/(mol K) (298.15 K).", "Measured: heat capacity 11.495 cal/(mol K) (298 K).", "Measured: standard entropy 56 J/(mol K) (hexagonal, 298 K).", "Measured: standard entropy 13.5 cal/(mol K) (298 K)."], "structure": {"cell": {"a": 3.266, "c": 6.418}, "sites": [["Ti", "2a", 0, 0, 0], ["S", "2c", "1/3", "2/3", 0.25]], "relaxed_in": "r²SCAN", "starting_structure": "a measured one from the Crystallography Open Database"}, "ground_state": {"method": "r²SCAN", "program": "dft", "energy_above_hull_meV_per_atom": 65, "magnetic_order": "none"}, "notes_on_the_results": {"notes": ["The zone's boundary is listed only where a wave doubles the cell. The softest mode there has 86% of its kinetic energy on Ti and 14% on S, and moves the atoms mostly perpendicular to c. Ti moves furthest.", "The spectrum has no gap wider than 6 cm⁻¹.", "The remaining notes are on the crystal's structure and ground state.", "The crystal lies 65 meV per atom above another structure of this formula, one from the Materials Project in space group P-6m2."]}, "run_times": {"this_property": ["r²SCAN single point (4 atoms, 3,000 k-points): 13 s on 4 vCPUs (AMD EPYC).", "r²SCAN single point, 17 runs: from 18 s (4 atoms, 3,000 k-points) to 2.3 min (24 atoms, 500 k-points) on 16 vCPUs, summing to 19 min.", "phonopy, phonon spectrum and thermal properties from given force constants (4 atoms): 2 s on 4 vCPUs (AMD EPYC).", "phonopy, phonon density of states from given force constants (4 atoms): 1 s on 4 vCPUs (AMD EPYC).", "phonopy, phonon dispersion from given force constants (4 atoms): 2 s on 4 vCPUs (AMD EPYC).", "Together these used 5.1 vCPU-hours."]}}